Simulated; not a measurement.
{"formula": "Ba2CaReO6", "space_group": "Fm-3m", "property": "a calculation that gave no result", "of": {"calculation": "magnetocrystalline anisotropy", "settings": {"functional": "r2SCAN", "self-consistent": false}}, "method": {"name": "magnetocrystalline anisotropy, for the crystal as relaxed in r²SCAN", "program": "dft"}, "notes": ["The remaining notes are on the crystal's structure and ground state.", "Without a U, r²SCAN can turn an insulating oxide or halide with moments into a metal.", "The magnetic orders were compared without spin–orbit coupling, which is strong on Re, and can change which is lowest.", "r²SCAN can give a metal moments that are too large, or that the real one lacks, and can choose the wrong order."], "caution": "The crystal's structure or ground state is in some doubt; see the notes after the results.", "structure": {"cell": {"a": 8.373}, "sites": [["Ba", "8c", 0.25, 0.25, 0.25], ["Ca", "4a", 0, 0, 0], ["Re", "4b", 0.5, 0.5, 0.5], ["O", "24e", 0.2712, 0, 0]], "relaxed_in": "r²SCAN", "starting_structure": "a measured one from the Crystallography Open Database"}, "ground_state": {"method": "r²SCAN", "program": "dft", "energy_above_hull_meV_per_atom": 0, "magnetic_order": "ferromagnetic"}, "notes_on_the_results": {"notes": ["No orbital moments are given, since the spins' response to spin–orbit coupling could not be solved. By its cubic symmetry the crystal has no anisotropy of second order.", "The remaining notes are on the crystal's structure and ground state.", "The Re ions lie on a symmetry axis and, by a rough count from the net moment, may have their d level partly filled. Uniform strains that split it led to no clearly lower state, but no run started from a Jahn–Teller distortion that alternates from ion to ion. So r²SCAN could have missed a gap that needs such a distortion, or an order of the orbitals or charges."]}, "run_times": {"this_calculation": ["r²SCAN single point with force-theorem magnetic anisotropy, stopped by an error (10 atoms, 7×7×7 k-mesh, spin-polarised): 15 s on 16 vCPUs (AMD EPYC)."]}}